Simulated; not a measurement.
{"formula": "MgMnHfS4", "space_group": "Imma", "property": "effective masses", "method": {"name": "r²SCAN without spin–orbit coupling or phonons, as the bare bands' conductivity masses, averaged over each edge's carriers at 300 K", "program": "The DFT code and BoltzTraP2 26.3.1", "known_error": "We have no test on magnets, whose masses depend strongly on the functional."}, "notes": ["A carrier's mass is the harmonic mean over directions.", "The distance to the next band is the least at one k-point, among the states within 0.1 eV of the edge.", "The moments are held in their order, which a real crystal may have lost at 300 K. Another order, even of nearly the same energy, can halve or double a heavy mass.", "The remaining notes are on the crystal's structure and ground state.", "r²SCAN can choose the wrong magnetic order, or give one to a crystal that really has none."], "caution": "Some of these results are doubtful; see the notes after them.", "structure": {"cell": {"a": 7.431, "b": 7.496, "c": 10.738}, "sites": [["Mg", "4e", 0, 0.25, 0.6403], ["Mn", "4c", 0.25, 0.25, 0.25], ["Hf", "4a", 0, 0, 0], ["S", "8h", 0, 0.0189, 0.2354], ["S", "8i", 0.2361, 0.25, 0.0016]], "relaxed_in": "r²SCAN", "starting_structure": "a calculated one from the Alexandria database"}, "values": {"electron_mass_mₑ": 0.58, "electron_masses_by_direction_mₑ": {"along b": 0.35, "along a": 0.54, "along c": 2.4}, "electron_density_of_states_mass_mₑ": 0.71, "effective_density_of_conduction_states_at_300_K_per_cm3": 1.5e+19, "distance_to_the_next_conduction_band_of_its_spin_eV": 0.0, "hole_mass_mₑ": 1.2, "hole_masses_by_direction_mₑ": {"along a": 0.68, "along b": 1.2, "along c": 3.5}, "hole_density_of_states_mass_mₑ": 1.5, "effective_density_of_valence_states_at_300_K_per_cm3": 4.4e+19, "distance_to_the_next_valence_band_of_its_spin_eV": 0.0}, "ground_state": {"method": "r²SCAN", "program": "dft", "energy_above_hull_meV_per_atom": 44, "magnetic_order": "antiferromagnetic"}, "notes_on_the_results": {"notes": ["The gap of these bands, 0.48 eV, is well under HSE06's, 1.28, so their edges may be other states than the real ones, or have other shapes.", "The real crystal may be a metal, without these band edges.", "The magnetic cell is twice as large as the crystal's primitive cell. That folds the bands, so the next band can be the same one, brought from another wavevector.", "The remaining notes are on the crystal's structure and ground state.", "Without a U, the gap in r²SCAN of a compound with moments on an open d shell can be several times too narrow."]}, "run_times": {"this_property": ["r²SCAN single point with band energies, 6 runs (28 atoms, 64 k-points, spin-polarised): from 46 s (bands at 26 k-points) to 2.4 min (bands at 225 k-points) on 16 vCPUs (AMD EPYC), summing to 11 min.", "BoltzTraP2, band interpolation and Boltzmann transport (28 atoms, 8 bands, 468 irreducible k-points): 8 s on 4 vCPUs (AMD EPYC).", "Together these used 2.8 vCPU-hours."]}}